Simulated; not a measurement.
{"formula": "KCl", "space_group": "Fm-3m", "property": "electronic permittivity and Born charges", "method": {"name": "HSE06 perturbation theory, with the ions held, on the structure from r²SCAN+rVV10", "program": "dft", "known_error": "In our tests of HSE06 on 19 crystals without moments, the electronic permittivity was typically 2% from the measured one, and at worst 35% too low."}, "notes": ["The indices and the reflectance, at normal incidence, hold well below the gap and above the vibrations, and the polarisability is by Clausius and Mossotti's relation.", "The structure's stability wasn't tested in HSE06.", "The remaining notes are on the crystal's structure and ground state.", "The gap of a halide in r²SCAN+rVV10 is typically 25 to 35% too narrow, by our tests."], "caution": "The crystal's structure or ground state is in some doubt; see the notes after the results.", "values": {"electronic_permittivity": 2.24, "refractive_index": 1.5, "principal_refractive_indices": [1.498, 1.498, 1.498], "birefringence": 0.0, "reflectance_below_the_gap": 0.04, "electronic_polarisability_Å3_per_formula_unit": 4.24, "electronic_permittivity_tensor": [[2.24, 0, 0], [0, 2.24, 0], [0, 0, 2.24]], "born_charges_e": [{"site": "K", "mean": 1.12}, {"site": "Cl", "mean": -1.12}]}, "measured": ["The measured electronic permittivity is 2.19 (quoted by Onishi and Fu, arXiv:2406.06783, 2024).", "The measured refractive index is 1.476, for light of 1,768 nm, at 293 K (quoted by Durvasula and Murarka, GACIAC HB-84-01, 1984).", "An index that is measured with visible or near-infrared light lies above its long-wavelength limit, and the more so the nearer the light is to the gap.", "Measured: electronic permittivity 2.13 (rock-salt, square of optical refractive index).", "Measured: electronic permittivity 2.17 (rocksalt, long-wavelength electronic).", "Measured: refractive index 1.46 (mid-IR optics).", "Measured: refractive index 1.49 (at 1064 nm).", "Measured: refractive index 1.4903 (cubic, at 589 nm, 293 K)."], "structure": {"cell": {"a": 6.235}, "sites": [["K", "4a", 0, 0, 0], ["Cl", "4b", 0.5, 0.5, 0.5]], "relaxed_in": "r²SCAN+rVV10", "starting_structure": "a measured one from the Crystallography Open Database"}, "ground_state": {"method": "r²SCAN+rVV10", "program": "dft", "energy_above_hull_meV_per_atom": 0, "magnetic_order": "none"}, "notes_on_the_results": {"notes": ["The remaining notes are on the crystal's structure and ground state.", "Learned potentials relaxed some other structures of this formula and put them higher, and DFT didn't calculate them, so one may still be lower."]}, "run_times": {"this_property": ["HSE06 single point (2 atoms, 4×4×4 k-mesh): 9 s on 16 vCPUs (Intel Xeon).", "HSE06 DFPT permittivity and Born charges with their ground state (2 atoms, 4×4×4 k-mesh, further k-points of its own for the field's response): 13 s on 16 vCPUs (Intel Xeon).", "Together these used 5.9 vCPU-minutes."]}}